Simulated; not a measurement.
{"formula": "TlCuPu2S4", "space_group": "Cmcm", "property": "band gap", "method": {"name": "HSE06, without phonons or spin–orbit coupling", "program": "dft", "known_error": "We have no test on such magnets, and in our tests on four magnetic dioxides of actinides HSE06 missed the measured gap by 0.3 eV on average."}, "notes": ["Whether the gap is direct is judged in the zone of the magnetic cell, which is twice as large as the crystal's primitive cell and folds its bands.", "Spin–orbit coupling, which is left out, splits a partly filled f shell, and may change this gap markedly.", "The remaining notes are on the crystal's structure and ground state.", "A partly filled 5f shell has several states in r²SCAN, and a calculation can end in one that is up to 0.1 eV per atom above the lowest, with another gap and another ranking of the magnetic orders.", "r²SCAN puts the filled 5f levels of plutonium too high and the empty ones too low, so the real gap may be much wider than r²SCAN's.", "r²SCAN can choose the wrong magnetic order, or give one to a crystal that really has none."], "caution": "The crystal's structure or ground state is in some doubt; see the notes after the results.", "values": {"band_gap_eV": 1.55, "gap_type": "direct", "least_direct_gap_eV": 1.55, "band_gap_with_spin_orbit_eV": null}, "structure": {"cell": {"a": 4.018, "b": 13.968, "c": 13.765}, "sites": [["Tl", "4c", 0, 0.1066, 0.25], ["Cu", "4c", 0, 0.8362, 0.25], ["Pu", "8f", 0, 0.3674, 0.0594], ["S", "4a", 0, 0, 0], ["S", "4c", 0, 0.4278, 0.25], ["S", "8f", 0, 0.2589, 0.6127]], "relaxed_in": "r²SCAN", "starting_structure": "a calculated one from the Alexandria database"}, "ground_state": {"method": "r²SCAN", "program": "dft", "energy_above_hull_meV_per_atom": 0, "band_gap_eV": 0.48, "band_gap_with_spin_orbit_eV": 0.4, "magnetic_order": "antiferromagnetic"}, "notes_on_the_results": {"notes": ["HSE06 with spin–orbit coupling isn't set up here for magnets. The change that the coupling makes in r²SCAN would leave a gap of 1.47 eV, but what it does to this partly filled shell there needn't hold in HSE06.", "The remaining notes are on the crystal's structure and ground state.", "The ground state's moments on plutonium are the spins alone, without the orbital moments that spin–orbit coupling brings. The real moments on plutonium, and their order, may be quite different, or they may vanish.", "The ground state's band edges weren't searched for again with spin–orbit coupling, so its gap with that may be too wide."]}, "run_times": {"this_property": ["HSE06 single point with band energies, 2 runs (32 atoms, 12 k-points, bands at 6 k-points, spin-polarised): 32 to 39 min each on 32 vCPUs.", "PBEsol+U single point, 2 runs (32 atoms, 4 k-points, spin-polarised): 34 to 64 s each on 4 vCPUs (AMD EPYC).", "PBEsol+U search for the lowest filling of the orbitals (32 atoms, 4 k-points, spin-polarised, light settings): 6.7 min on 4 vCPUs (AMD EPYC).", "Together these used 38 vCPU-hours."]}}